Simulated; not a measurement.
{"formula": "CaLa2CoSn", "space_group": "P4/mmm", "property": "Bader charges", "method": {"name": "r²SCAN, with Bader's analysis of the density", "program": "our DFT code", "known_error": "In our tests on over 100 crystals, our DFT code's and VASP's mean charges of an element differed by 0.01 e in the median, and by about 0.3 e at most, in perchlorates, where our DFT code's match a calculation with all the electrons."}, "notes": ["A Bader charge is not an oxidation state: in a salt it's usually smaller, and in an alloy it also counts how the atoms share the space.", "Our own script averages the atoms' charges, and gives any maximum of the density on a bond between two like atoms of a non-metal or metalloid to those atoms.", "Electrons between the atoms, as in an electride, count as an atom's unless the density has a maximum there.", "The values leave out spin–orbit coupling.", "The remaining notes are on the crystal's structure and ground state.", "r²SCAN puts the magnetic metals Cr, Fe and Co too low in energy beside many of their compounds, so one that has been made can seem unstable, most of all where that element is among its competing phases."], "values": {"mean_charges_e": {"Ca": 1.29, "La": 1.04, "Co": -1.38, "Sn": -1.99}, "mean_basin_volumes_Å3": {"Ca": 15.5, "La": 26.4, "Co": 22.1, "Sn": 53.3}}, "structure": {"cell": {"a": 5.154, "c": 5.411}, "sites": [["Ca", "1a", 0, 0, 0], ["La", "2e", 0, 0.5, 0.5], ["Co", "1b", 0, 0, 0.5], ["Sn", "1c", 0.5, 0.5, 0]], "relaxed_in": "r²SCAN", "starting_structure": "a calculated one from the Alexandria database"}, "ground_state": {"method": "r²SCAN", "program": "our DFT code", "energy_above_hull_meV_per_atom": 128, "magnetic_order": "none"}, "run_times": {"this_property": ["Our DFT code, r²SCAN single point with Bader charges (5 atoms, 588 k-points): 41 s on 4 vCPUs (Intel Xeon)."]}}